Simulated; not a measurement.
{"formula": "CaMoO4", "space_group": "I4_1/a", "property": "a U for most anions' p and metals' d shells, and the gap", "method": {"name": "ACBN0, starting from the crystal as relaxed in r²SCAN", "program": "Octopus 16.4; Quantum ESPRESSO 7.5", "run_in": "PBEsol+U by ACBN0", "as_run": ["Octopus calculated a U, less its J, for each shell below, from its own orbitals and occupations by ACBN0, self-consistently in PBEsol, without spin or spin–orbit coupling and with no atom moved."], "by_quantity": ["band gap: PBEsol with ACBN0's U's"], "in_general": "ACBN0 gives most anions' p shells and most metals' filled or filling d shells a U, from their Hartree–Fock energy, self-consistently in PBEsol without spin–orbit coupling. Its orbitals aren't orthogonalised, which can change gaps by 1 eV. A magnet starts from its ground state's order, and its orbitals' states aren't searched. On 67 crystals, four magnetic, our tests missed measured gaps by 0.5 eV on average, and by up to 2.4. Octopus calculates the U's and the bands, and Quantum ESPRESSO checks the gap with the same U's. Our own scripts read the gaps from them."}, "notes": ["Octopus calculated a U, less its J, for each shell below, from its own orbitals and occupations by ACBN0, self-consistently in PBEsol, without spin or spin–orbit coupling and with no atom moved.", "Hubbard U: Mo 4d 0.92 and O 2p 7.95 eV. No other shell gets one. A state counts towards a U by its share on that shell, so the U is smaller, often by half, where the shell's band mixes with another.", "The band edges were sought on the k-mesh, and at the ground state's own edges and nearest valleys."], "structure": {"origin_choice": 2, "cell": {"a": 5.226, "c": 11.383}, "sites": [["Ca", "4a", 0, 0.25, 0.125], ["Mo", "4b", 0, 0.25, 0.625], ["O", "16f", 0.1506, 0.0075, 0.7097]], "relaxed_in": "r²SCAN", "starting_structure": "a measured one from the Crystallography Open Database"}, "values": {"band_gap_by_ACBN0_in_eV": 4.27, "mean_U_of_the_most_electronegative_anion's_p_shell_by_ACBN0_in_eV": 7.9}, "notes_on_the_results": {"notes": ["Band gap: those U's give 4.27 eV (Quantum ESPRESSO, which checks it, gives 4.28 eV). It is direct. In plain PBEsol, on the same structure, the gap is 3.41 eV."]}, "run_times": {"this_calculation": ["Octopus, PBEsol ACBN0 self-consistent DFT+U ground state with a second run without U (12 atoms, 32 k-points, 40×32×40 real-space grid): 9.9 min on 16 vCPUs (AMD EPYC)."]}}